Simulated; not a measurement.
{"formula": "ReCl3", "space_group": "R-3m", "property": "a structure, formation energy and energy above competing phases from up to four learned potentials", "method": {"name": "a look by learned potentials, starting from the crystal as relaxed in r²SCAN+rVV10", "program": "UPET 0.3.1; MACE 0.3.16; ASE 3.30", "run_in": "the learned potential PET-MAD", "as_run": ["Learned potentials relaxed the crystal again, with its symmetry kept, so the structure and all values here come from their relaxations and not from DFT's. They give no moments and no gap. This is PET-MAD's structure."], "in_general": "Up to four learned potentials, and not DFT, relax the crystal, its elements and its likeliest competing phases: PET-MAD 1.6 and PET-OMATPES, which learned r²SCAN, and PET-OMat and MACE-MPA-0, which learned PBE. The first that suits it gives the values. None has dispersion or tells magnetic orders apart. For nine in ten dense, nonmagnetic crystals, volume was within 1% of r²SCAN's, and energy above competing phases within 25 meV per atom. ASE relaxes each structure, and our own scripts compare their energies. A gas is taken as a solid, with a fixed correction to r²SCAN's gas in the potentials that learned that functional.", "caveats": ["This crystal's bonds form no network in three dimensions. If its parts are held together only weakly, the volume can be far off, since the energy then changes little with the gaps between them and no potential has dispersion."]}, "notes": ["potential | learned from | space group | volume (Å³ per atom) | formation energy (eV per atom) | height above the lowest mixture (meV per atom) | height above the formula's lowest other listed structure (meV per atom)", "Fixed settings of the potentials' relaxations of a crystal and its competing phases, unless a run says otherwise: BFGS moves the atoms and the cell together, in steps of up to 0.15 Å, until the forces are under 0.003 eV/Å or ten energies in a row lie within 0.04 meV per atom. It stops after 300 steps, or fewer in a cell of over 20 atoms, and has then settled only if its energy moved by under 2 meV per atom in the last fifth of those steps."], "structure": {"cell": {"a": 10.215, "c": 20.3}, "sites": [["Re", "18h", 0.0787, 0.9213, 0.2742], ["Cl", "18h", 0.1059, 0.8941, 0.1657], ["Cl", "18h", 0.1059, 0.8941, 0.3887], ["Cl", "18h", 0.1569, 0.8431, 0.7235]], "relaxed_in": "r²SCAN+rVV10", "starting_structure": "a measured one from the Crystallography Open Database"}, "values": {"volume_in_a_learned_potential_at_its_own_relaxed_structure_in_Å³_per_atom": 27.13, "formation_energy_in_a_learned_potential_at_its_own_relaxed_structures_in_eV_per_atom": -0.861, "energy_above_competing_phases_in_a_learned_potential_at_its_own_relaxed_structures_in_meV_per_atom": -153}, "notes_on_the_results": {"notes": ["Learned potentials relaxed the crystal again, with its symmetry kept, so the structure and all values here come from their relaxations and not from DFT's. They give no moments and no gap. This is PET-MAD's structure.", "Relaxed ReCl₃: space group R-3m, 24 atoms in the primitive cell, 27.13 Å³ per atom, 4.48 g/cm³", "{\"group\": \"R-3m\", \"cell\": {\"a\": 10.31, \"c\": 21.217}, \"sites\": [[\"Re\", \"18h\", 0.078, 0.922, 0.2766], [\"Cl\", \"18h\", 0.1049, 0.8951, 0.1727], [\"Cl\", \"18h\", 0.1062, 0.8938, 0.386], [\"Cl\", \"18h\", 0.1558, 0.8442, 0.7222]]}", "Neighbours: Re has 5 Cl at 2.26 to 2.66 Å and 2 Re at 2.41 Å. Cl1 has 1 Re at 2.26 Å. Cl2 has 2 Re at 2.38 and 2.66 Å (104° apart). Cl3 has 2 Re at 2.41 Å (60° apart).", "The strongest bonds, judged by their lengths, form layers, and the shortest contact between those is Cl–Cl at 3.71 Å.", "PET-MAD | r²SCAN | R-3m | 27.13 | −0.861 | −153 | −10", "PET-OMATPES | r²SCAN | R-3m | 27.22 | −0.857 | −91 | −5", "PET-OMat | PBE | R-3m | 30.13 | −0.672 | −111 | −4", "MACE-MPA-0 | PBE | R-3m | 29.55 | −0.677 | −113 | −8", "Each potential's energies are on its own scale. It relaxed the elements too, and the listed phases that were likeliest to compete: 3 compounds of other formulas and one other structure of this formula. In PET-MAD the energy above these competing phases is −153 meV per atom, which is the height above the mixture.", "In PET-MAD, the lowest mixture is 94% ReCl₄ (from the Materials Project, space group P2/c) and 6% elemental Re (space group P6_3/mmc), by atoms. In PET-OMATPES, it is 94% ReCl₄ (structure by analogy, space group Pbca) and 6% elemental Re (space group P6_3/mmc), by atoms. In PET-OMat and MACE-MPA-0, it is 50% Re₃Cl₇ (structure by analogy, space group P-1) and 50% ReCl₄ (from the Materials Project, space group P2/c), by atoms. In each potential, the formula's lowest other listed structure is ReCl₃ (structure by analogy, space group P2_1/m).", "The two that learned r²SCAN differ by over 40 meV per atom in a height, although their atoms are arranged alike, so at least one of them is far off here. In PET-OMat and MACE-MPA-0, which learned PBE, the volume is at least 8% larger than in PET-MAD and PET-OMATPES, which learned r²SCAN, where about 2% is usual. This crystal's bonds form no network in three dimensions. If its parts are held together only weakly, the volume can be far off, since the energy then changes little with the gaps between them and no potential has dispersion.", "Relaxing the crystal took 24 steps in PET-MAD, 14 steps in PET-OMATPES (from PET-MAD's result), 33 steps in PET-OMat and 26 steps in MACE-MPA-0."]}, "run_times": {"this_calculation": ["The learned potentials MACE-MPA-0, PET-MAD, PET-OMat and PET-OMATPES, relaxation in each, 9 runs: from 25 s (2 atoms) to 2.4 min (40 atoms) on 4 vCPUs (AMD EPYC), summing to 8.6 min."]}}